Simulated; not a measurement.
{"material": "P6₃/mcm Ta₅N₆(0001) on P6₃/mmc AlTi₄N₃(0001)", "family": "joints between two conductors", "design": {"substrate": "AlTi4N3", "film": "Ta5N6", "fit": 1}, "method": "One abrupt interface between two stoichiometric slabs in vacuum, at 0 K, with the film strained to the substrate. Indices are on the axes of each space group's standard setting. Each crystal was relaxed beforehand in r²SCAN+rVV10 in VASP. The learned potential PET-MAD ranked its faces and endings, and with D3 chose the arrangement, and but for magnetic metals and some other magnets set the film's thinning and inner displacements and each slab's far face, which DFT holds as they are. r²SCAN+rVV10 in our DFT code (PAW, 480 eV, dipole correction) relaxed up to 6 Å on each side of the interface, and the same atoms of each slab alone, for up to three pairs of endings. The values are those of the pair with the highest work of separation less the cost of its two cuts, which is the potential's less what the bare slabs gain in DFT.", "check_against_measurements": {"summary": "The works were compared with published values for 30 pairs. The 6 pairs of solid elements, whose values rest on estimated surface energies, were 0.27 J/m² off (root mean square), but the 24 of a metal on a carbide, nitride or boride, mostly measured as liquid drops and then raised by 28% (the median by which the solid metals' calculated surface energies exceed their liquids' measured surface tensions), were 1.3 J/m² too high on average, and their differences hardly beat predicting none (1.15 against 1.26 J/m²). The work functions of 41 faces, nearly all of elements, were 0.31 eV off, and 0.11 eV too low on average. Works between other compounds, and the distance, are unchecked. About a fifth of the library was added after this comparison: most of its magnets, ordered alloys and semimetals, every crystal of over 24 atoms, and those with Pr, Nd or a noble gas.", "properties": {"work of separation": {"bar": "missed, with an error in a change of 1.18 J/m², against a bar of 0.45 and 1.44 for predicting no change", "least_change_taken_as_resolved": "1.45 J/m²"}, "contact potential": {"bar": "missed, with an error in a change of 0.41 eV, against a bar of 0.30 and 0.82 for predicting no change", "least_change_taken_as_resolved": "0.45 eV"}}}, "warnings": ["Nothing tests how far the two crystals would react in time, or whether this interface could be grown. Other faces, endings or oxygen contents can give very different values."], "substrate": {"formula": "AlTi4N3", "space_group": "P6_3/mmc", "lattice_lengths_A": [2.978, 2.978, 23.392], "face": "(0001)", "cells_in_the_ending": 1, "outer_planes_before_relaxing": "Ti, N at 1.2 Å, Ti at 2.4 Å", "on_the_relaxed_bare_face": "each element's outermost atom lies at a depth of 0.0 Å for Ti, 1.1 Å for N and 9.4 Å for Al", "bare_work_function_eV": 4.89}, "film": {"formula": "Ta5N6", "space_group": "P6_3/mcm", "lattice_lengths_A": [5.175, 5.175, 10.404], "face": "(0001)", "cells_in_the_ending": 1, "outer_planes_before_relaxing": "Ta, N₃ at 1.3 Å, Ta₃ at 2.6 Å (the cut goes through a plane of Ta₂, and leaves it partly filled, with Ta)", "on_the_relaxed_bare_face": "each element's outermost atom lies at a depth of 0.0 Å for Ta and 0.9 Å for N", "note": "The lattice lengths are the unstrained crystal's, and the bare levels the strained film's.", "bare_work_function_eV": 3.97}, "fit": "1 cell of Ta₅N₆(0001) on 3 of AlTi₄N₃(0001), with [11-20] along [1-100], in 23.0 Å² and 57 atoms; the film is strained by −0.3% and −0.3% in the plane and +0.3% along its normal", "values": {"work_of_separation_J_per_m2": 2.99, "shortest_distance_across_A": 3.0, "contact_potential_eV": -0.92}, "standard_errors": {}, "definitions": {"work_of_separation_J_per_m2": "The energy to part the interface into two relaxed slabs, with the film still strained.", "shortest_distance_across_A": "The shortest distance between an atom of the substrate and one of the film.", "contact_potential_eV": "The film's work function less the substrate's, on the bare faces that join."}, "search": ["the learned potential PET-MAD, with D3's dispersion, relaxed 32 placings of 2 pairs of endings, and has a work of separation of 3.22 J/m² for this one", "AlTi₄N₃ ends, before relaxing and in one cell of its face, in Ti, N at 1.2 Å, Ti at 2.4 Å", "Ta₅N₆ ends, before relaxing and in one cell of its face, in Ta, N₃ at 1.3 Å, Ta₃ at 2.6 Å (the cut goes through a plane of Ta₂, and leaves it partly filled, with Ta)"], "other_endings": ["in the same DFT with AlTi₄N₃ ending in Al, Ti at 2.2 Å, which ranks 0.69 J/m² behind: contact potential −0.05 eV and work of separation 2.30 J/m², with a bare work function of 4.02 eV for AlTi₄N₃ and Ta–Al nearest across (its joined cell's furthest atom, of Ta, moved 0.28 Å)"], "bonding": "shortest distance across 3.00 Å (Ta–Ti, the film's atom first); contacts within 1.17 times their covalent radii and 0.7 Å of both atoms' shortest: Ta–Ti 13.0 per nm² at 3.00–3.02 Å", "structure": {"cell_A": [[0.0, 5.159, 0.0], [-4.468, -2.579, 0.0], [0.0, 0.0, 40.32]], "symbols": "Al Ti N Ti N Ti N Ti Al Ti N Ti N Ti N Ti Al Ti N Ti N Ti N Ti Ta N N N Ta Ta Ta N N N Ta Ta N N N Ta Ta Ta N N N Ta Ta N N N Ta Ta Ta N N N Ta", "substrate_atoms": 24, "positions_from_the_learned_potential_A": [[-1.49, 0.86, 6.7], [-2.98, -0.0, 8.92], [-2.98, 1.72, 10.07], [-1.5, 0.86, 11.27], [-2.98, -0.0, 12.51], [-2.98, 1.72, 13.75], [-1.51, 0.87, 14.96], [-2.99, 0.01, 16.08], [-2.98, 3.43, 6.7], [-0.0, -0.0, 8.92], [-0.0, 1.72, 10.07], [-2.99, -1.72, 11.27], [-0.0, -0.0, 12.51], [-0.01, 1.72, 13.78], [-2.98, 3.41, 14.96], [-4.47, 2.57, 16.11], [-0.0, 3.43, 6.7], [-1.49, 2.58, 8.92], [-1.49, -0.86, 10.07], [-0.01, 3.44, 11.27], [-1.49, 2.58, 12.51], [-1.49, 4.3, 13.78], [-4.46, 0.87, 14.96], [-1.5, 2.57, 16.11], [-2.98, 1.66, 33.62], [-2.99, -0.0, 32.71], [-4.41, 2.5, 32.71], [-1.53, 2.48, 32.71], [-0.05, 3.37, 31.35], [-1.45, 0.76, 31.35], [-2.96, 3.43, 31.35], [-1.5, 2.5, 30.03], [-2.99, -0.04, 30.03], [-4.44, 2.52, 30.03], [-4.46, -0.92, 28.77], [-2.98, 1.66, 28.76], [-1.49, 0.84, 27.48], [-4.44, 0.79, 27.48], [-3.01, 3.36, 27.47], [-2.94, -0.08, 26.14], [-1.49, 2.57, 26.14], [-0.04, 5.08, 26.14], [-4.43, 0.79, 24.8], [-3.01, 3.36, 24.8], [-1.49, 0.84, 24.8], [-2.97, 1.66, 23.51], [-4.47, -0.92, 23.5], [-2.99, -0.04, 22.27], [-4.44, 2.53, 22.27], [-1.5, 2.5, 22.27], [-0.05, 3.37, 20.92], [-1.45, 0.76, 20.92], [-2.96, 3.43, 20.92], [-1.53, 2.49, 19.6], [-2.99, 0.0, 19.61], [-4.41, 2.5, 19.6], [-2.98, 1.66, 18.58]], "relaxed_positions_A": [[-1.49, 0.86, 6.7], [-2.98, -0.0, 8.92], [-2.98, 1.72, 10.07], [-1.5, 0.86, 11.27], [-2.98, -0.01, 12.51], [-2.98, 1.72, 13.77], [-1.51, 0.86, 14.98], [-2.98, -0.0, 16.11], [-2.98, 3.43, 6.7], [-0.0, -0.0, 8.92], [-0.0, 1.72, 10.07], [-2.99, -1.72, 11.27], [-0.01, -0.0, 12.51], [-0.0, 1.71, 13.78], [-2.98, 3.42, 14.98], [-4.47, 2.57, 16.11], [-0.0, 3.43, 6.7], [-1.49, 2.58, 8.92], [-1.49, -0.86, 10.07], [-0.01, 3.44, 11.27], [-1.49, 2.58, 12.51], [-1.49, 4.29, 13.78], [-4.45, 0.86, 14.98], [-1.49, 2.57, 16.11], [-2.99, 1.68, 33.57], [-3.0, 0.02, 32.65], [-4.42, 2.52, 32.65], [-1.54, 2.51, 32.65], [-0.06, 3.39, 31.29], [-1.46, 0.79, 31.29], [-2.97, 3.46, 31.29], [-1.51, 2.53, 29.97], [-3.0, -0.01, 29.97], [-4.46, 2.55, 29.97], [-4.48, -0.89, 28.71], [-2.99, 1.69, 28.7], [-1.5, 0.87, 27.42], [-4.45, 0.81, 27.42], [-3.02, 3.39, 27.42], [-2.95, -0.06, 26.08], [-1.5, 2.6, 26.08], [-0.05, 5.11, 26.08], [-4.45, 0.81, 24.74], [-3.02, 3.39, 24.74], [-1.5, 0.86, 24.74], [-2.98, 1.69, 23.42], [-4.48, -0.89, 23.49], [-3.0, -0.01, 22.26], [-4.45, 2.55, 22.25], [-1.51, 2.53, 22.25], [-0.07, 3.39, 20.9], [-1.45, 0.78, 20.9], [-2.97, 3.47, 20.9], [-1.53, 2.51, 19.6], [-3.0, 0.01, 19.6], [-4.43, 2.54, 19.6], [-2.99, 1.69, 18.59]], "largest_force_eV_per_A": 0.07}, "run_times": ["structure search with the learned potential PET-MAD and D3 (57 atoms): 123 s on 16 vCPUs (AMD EPYC).", "r²SCAN+rVV10 relaxation of a slab in our DFT code, 4 runs (24 to 57 atoms): 30 to 143 s each on 16 vCPUs (AMD EPYC, Intel Xeon).", "r²SCAN+rVV10 single point of a slab in our DFT code, 4 runs (24 to 57 atoms): 19 to 137 s each on 16 vCPUs (AMD EPYC).", "r²SCAN+rVV10 relaxation of a slab in our DFT code (33 atoms): 125 s on 16 vCPUs (AMD EPYC).", "r²SCAN+rVV10 single point of a slab in our DFT code (33 atoms): 101 s on 16 vCPUs (AMD EPYC)."]}